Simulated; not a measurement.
{"step": "Ta(NH2)* → Ta(NH)* + H*", "face": "ε-TaN(10-11)", "about": "Part of a network of reactions for the thermal atomic layer deposition of TaN on itself. The slab was cut from the crystal at rev-vdW-DF2's lattice (a = 5.210, c = 2.913 Å), and is 9.2 Å thick, with its lowest 58% of atoms held and N outermost. In rev-vdW-DF2 it had the lowest surface energy of 12 endings with the film's own formula, of 4 low-index faces that aren't polar, each in its smallest cell. In rev-vdW-DF2's tests of this slab with Cl, CO and an adatom, a finer k-mesh than the energies' moved an energy of adsorption by up to 0.02 eV (0.7%), a wider cell (where the site was the same) by 0.006 eV (0.3%), and more held layers by 0.03 eV (1.1%), where the percentages are of those energies' mean size. Vibrations are taken on a rigid slab, so by the reduced mass the stretch of a bond to one of its N, other than H's, can be a quarter or more too low. The film is taken to be this form of the crystal, though it may grow in another, or be amorphous.", "method": "Plane-wave PAW DFT in our DFT code. rev-vdW-DF2 made the structures and vibrations, from starts that learned potentials proposed, and r²SCAN+rVV10, optB88-vdW and RPBE are single points on those structures. optB88-vdW is close kin to rev-vdW-DF2, so their agreement shows little, and RPBE has no dispersion, so it binds large fragments too weakly. A star marks what is adsorbed. Each fragment is alone in its cell on a clean face, where a film that grows is crowded and rough. Energies are electronic, with no zero-point energy unless they say so. The slab is Ta48N48, with its lowest 56 atoms held, in a cell of 1.12 nm² by 25 Å, with a dipole correction. Its k-mesh is 2×2 shifted for structures and 3×3 shifted for energies, which are extrapolated from a Gaussian smearing of 0.2 eV. Each energy had a search for lower electronic states. rev-vdW-DF2's also tested for a magnet, and the other methods have spin only where it found one. Wavenumbers are with the slab held still, so by the reduced mass the stretch of a bond to one of its atoms is too low, by up to about half where that atom is much the lighter. Reactants and products are each at their lowest found, and apart, from runs that aren't among those timed here. Atoms count as bonded within 1.22 times the sum of their covalent radii plus 0.1 Å, and hollows of different stacking aren't told apart.", "search": "The learned potential PET-MAD began 18 scans and 40 guesses with the bonds half made, and refined the lowest, which it also tried at 24 other places. Another learned potential climbed from 32 copies of the lowest tops. DFT tried 4 of the lowest paths, and a lower one may exist. Moves between sites and conformers are taken to be faster than the step. One calculator jumped between all these structures, which is the likely cause of any warning on its trajectory's energy.", "known_errors": ["Against 15 barriers of small molecules on Ru, Rh, Ir and NiAl, derived from measurements (three are those of functionals that match molecular beams, one of them RPBE), the mean absolute error was 0.41 eV (46% of the mean size) in rev-vdW-DF2, 0.50 (55%) in r²SCAN+rVV10, 0.35 (39%) in optB88-vdW and 0.16 (18%) in RPBE. On average rev-vdW-DF2 put the 7 from the gas 0.56 eV (77%) too low, the 5 splittings on the surface 0.29 eV (31%) too low and the 3 recombinations 0.28 eV (22%) too high. In rev-vdW-DF2, 29 differences between them of over 0.2 eV (0.87 on average) were 58% off, and 86% had the right sign. So rev-vdW-DF2 missed our pass mark (0.2 eV and 25%, with differences under 50% off and 85% right in sign). RPBE met it. Trends between faces are barely tested. No measured case had a halogen, a precursor or a large ligand, or was on Mo or a silicide.", "In all 26 whole reactions that were checked against tabulated enthalpies (of metal halides, carbonyls and RuO₄), all four methods put the way from the gaseous precursor to the film too far uphill, by a mean 1.6 to 1.9 eV a molecule (47% to 57% of the mean size). Their spread doesn't show this error, and how it's shared among the steps is unknown.", "A random 162 steps were searched again on PET-MAD alone, about three times as hard and from another seed. In rev-vdW-DF2 its top was over 0.1 eV lower (about 14% of a typical barrier) in 24, and that much higher in 11. Only 10 of the lower ones were converged saddles that lead to the products, and those were at most 0.5 eV lower.", "As a test of the program alone, VASP made r²SCAN+rVV10 single points on the same structures for 1099 steps of smaller fragments without spin. Its barriers differed from our DFT code's by a mean 0.004 eV (0.6% of their mean size), and by at most 0.03."], "outcome": "The top is a saddle that was converged on DFT's forces, with a negative curvature along its mode. DFT relaxations from its two sides gave the structures before and after it. Those could stop at 0.05 eV/Å, so either may be a shelf and no true minimum.", "top_above_the_reactants_eV": {"rev-vdW-DF2": 0.92, "r²SCAN+rVV10": 1.01, "optB88-vdW": 0.96, "RPBE": 1.01, "range": "0.09 eV, 9% of their mean size (0.09 eV without RPBE)"}, "reaction_energy_eV": {"rev-vdW-DF2": -0.97, "r²SCAN+rVV10": -1.0, "optB88-vdW": -1.05, "RPBE": -0.86, "range": "0.19 eV, 20% of their mean size (0.08 eV without RPBE)", "signs": "agree"}, "rates": {"about": "By transition-state theory, at kT/h over the highest in free energy of the top and the two sides, with no tunnelling, diffusion or count of equivalent paths. Where two fragments meet, a constant is per site, and is to be multiplied by both coverages. The adsorbate's atoms vibrate harmonically on a rigid slab, with imaginary modes and those under 50 cm⁻¹ raised to that, which understates the entropy of what is loosely bound.", "°C": [200, 300, 400], "forward": {"rev-vdW-DF2_zero_point_change_to_the_top_eV": -0.18, "rev-vdW-DF2_prefactor_over_the_top_at_300_°C_per_s": "1.2e+13", "log10_rate_constant_per_s": {"rev-vdW-DF2": [5.2, 6.6, 7.6], "r²SCAN+rVV10": [4.1, 5.8, 6.9], "optB88-vdW": [4.7, 6.2, 7.3], "RPBE": [4.2, 5.8, 7.0], "range": [1.1, 0.8, 0.7], "range_without_RPBE": [1.1, 0.8, 0.7]}}, "backward": {"rev-vdW-DF2_zero_point_change_to_the_top_eV": -0.06, "rev-vdW-DF2_prefactor_over_the_top_at_300_°C_per_s": "1.8e+13", "log10_rate_constant_per_s": {"rev-vdW-DF2": [-6.3, -2.8, -0.3], "r²SCAN+rVV10": [-7.6, -3.9, -1.3], "optB88-vdW": [-7.6, -3.9, -1.3], "RPBE": [-6.1, -2.7, -0.2], "range": [1.5, 1.2, 1.1], "range_without_RPBE": [1.3, 1.1, 1.0]}}}, "in_rev-vdW-DF2": {"apart": {"Ta(NH2)*": "Ta to 2 N and 4 Ta; N to 1 Ta", "Ta(NH)*": "Ta to 1 N and 4 Ta; N to 2 Ta", "H*": "H to 2 Ta"}, "along_the_path": {"before": {"eV_against_the_top_on_the_structures_mesh": -0.87, "parting_N2–H3_Å": 1.02, "bonded": "Ta to 2 N and 4 Ta; N to 1 Ta"}, "top": {"eV_against_the_top_on_the_structures_mesh": 0.0, "parting_N2–H3_Å": 1.38, "bonded": "Ta to 2 N and 4 Ta; N to 1 Ta; H to 1 Ta"}, "after": {"eV_against_the_top_on_the_structures_mesh": -1.39, "parting_N2–H3_Å": 2.67, "bonded": "Ta to 2 N and 4 Ta; N to 1 Ta; H to 2 Ta"}}, "at_the_top": {"bonds_to_the_slab_Å": {"Ta1–N(s)": [2.0, 2.01], "Ta1–Ta(s)": [2.8, 2.9, 2.92, 3.49], "N2–Ta(s)": [2.21], "H3–Ta(s)": [1.94]}, "own_bonds_Å": {"Ta1–N2": 2.0, "N2–H4": 1.02}, "bader_charge_e": 0.49, "bader_charges_e": {"Ta1": 1.43, "N2": -1.31, "H3": -0.01, "H4": 0.39}, "work_function_eV": {"clean": 4.28, "with_it": 3.81}, "d_band_centre_of_the_bonded_atoms_when_clean_eV": 0.95, "largest_move_of_a_slab_atom_Å": 0.23, "wavenumbers_cm-1": "1389i 82 151 175 180 344 395 611 670 1001 1590 3404", "structure_Å": "Ta1 0.00 0.00 0.95; N2 1.88 -0.26 1.59; H3 2.71 -1.08 0.86; H4 2.47 -0.07 2.40; Ta(s) -1.86 0.40 -1.27; Ta(s) 0.12 -2.26 -0.86; Ta(s) 0.10 2.99 -0.85; N(s) 0.25 0.93 -0.81; Ta(s) 2.38 0.27 -0.50; N(s) -1.43 -1.18 0.21"}}, "run_times": ["a search for a fragment's poses with the learned potential PET-MAD (100 atoms): 219 s on 16 vCPUs (Intel Xeon).", "a search for a step's saddles with the learned potential PET-MAD (100 atoms): 427 s on 16 vCPUs (Intel Xeon).", "rev-vdW-DF2 search for a saddle and its ends in our DFT code, with the learned potential PET-MAD choosing the steps, 2 runs (100 atoms): 1,378 to 2,357 s each on 16 vCPUs (AMD EPYC, Intel Xeon).", "rev-vdW-DF2 relaxation of a slab in our DFT code (96 atoms): 72 s on 16 vCPUs (AMD EPYC).", "rev-vdW-DF2 single point on a slab in our DFT code, with a search for lower electronic states, 3 runs (96 to 100 atoms): 51 to 1,028 s each on 16 vCPUs (AMD EPYC, Intel Xeon).", "r²SCAN+rVV10 single point on a slab in our DFT code, with a search for lower electronic states, 2 runs (96 to 100 atoms): 514 to 1,267 s each on 16 vCPUs (Intel Xeon).", "optB88-vdW single point on a slab in our DFT code, with a search for lower electronic states, 2 runs (96 to 100 atoms): 78 to 102 s each on 16 vCPUs (AMD EPYC).", "RPBE single point on a slab in our DFT code, with a search for lower electronic states, 2 runs (96 to 100 atoms): 86 to 153 s each on 16 vCPUs (AMD EPYC, Intel Xeon).", "searches for saddles and their ends with a learned potential, and not DFT (100 atoms): 7 s on one shared H100.", "rev-vdW-DF2 force constants of an adsorbate by finite differences in our DFT code (100 atoms): 1,685 s on 16 vCPUs (Intel Xeon)."]}